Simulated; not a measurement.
{"what": "the P 2p XPS line, atom by atom", "series": ["the P 2p line in this stack, by the atom's bonds and depth, with typical atoms of the commonest and the most unlike bondings"], "stack": "In₀.₅Ga₀.₅As on InP(001)", "model": "The clean cell has 192 atoms and is 11.8 × 11.8 Å in the plane. It repeats 19 Å of In₀.₅Ga₀.₅As and 16 Å of InP, with no vacuum. The cell is a coherent (001) superlattice of 19 Å of In₀.₅Ga₀.₅As and 16 Å of InP, with InP's r²SCAN lattice constant in the plane (a = 5.907 Å). The In₀.₅Ga₀.₅As is stretched by 0.3%. An alloy is ordered, so that each site's four neighbours have their sublattice's mean composition, and its band edges differ somewhat from a random one's. Both interfaces have In–As bonds. It was built from the ideal lattices, and r²SCAN relaxed its atoms and its period.", "method": "XPS binding energies by ΔSCF in VASP 6.6.1, with plane waves to 420 eV and PAW potentials, in the screened hybrid HSE06, the meta-GGA r²SCAN and the GGA PBEsol, each self-consistent. A binding energy is the total energy with one core electron taken from one atom, less the ground state's, with the atoms held. The valence electrons relax about the hole. The hole is spherical and has no spin, and the other core electrons are frozen, so there are no multiplets, spin–orbit splittings, satellites or widths. The structures were relaxed beforehand in our DFT code's HSE06. The runs have the one k-point (¼, ¼, ¼). The electron leaves the cell, and the hole's periodic images are removed by this study's own solution of Komsa and Pasquarello's model, with the layers' calculated optical permittivities. That leaves a lone hole at its nearest interface, with the thick layer on each side going on for ever, and with any layer of under 8.5 Å between them as it is. No layer has free carriers. The PAW files are As_GW, Ga_d, In_d and P_GW. VASP's warning from BRMIX comes once, as a charged cell's run starts from neutral atoms' densities, and is harmless there. Where mixing didn't settle, a run went on by direct minimisation, and any error from FEXCP is that first try's.", "known_errors": "Against measurements, this study's HSE06 values (r²SCAN's at metals) were off on average by 0.32 eV (28.4%) in 55 shifts of atoms at interfaces or defects (with the right sign in 50 of the 51 of 0.3 eV or more), 0.33 eV (12.1%) in 16 shifts between layers (with the right sign in 16 of the 16 of 0.3 eV or more) and 0.42 eV (42% of a typical shift of 1 eV) in 38 lines counted from another element's or from a metal's Fermi level. Our marks are 25% with nine right signs in ten for each of the first two groups, and 0.5 eV for the third. By those, the first misses. Without GeO₂'s values, whose miss led us to change Ge's PAW file, the first group was 0.29 eV (26.6%) off, and the first misses. 49 more measured values have no calculated one. A measured peak's assignment to a bonding is itself often inferred, and some were measured on another shell, as Ga's and Ge's 3d. As a test of the frozen core, HSE06's shifts between gas molecules were set against all-electron ΔSCF in PySCF: P 2p was, on average over 2 shifts, 0.44 eV (8%) too large. In r²SCAN, a cell of twice the area moved six shifts in three clean stacks by up to 0.04 eV (4% of a shift of 1 eV), and a 4 × 4 mesh of k-points by up to 0.01. A shift between two layers includes this model's interface dipole. Its error can only be judged from the band offsets, which have the functional's own error too. In our DFT code's HSE06 its barrier for holes from In₀.₅Ga₀.₅As into InP, as a mean over its interfaces, is 0.11 eV (33%) over the median of 3 laboratories' measurements.", "conventions": "A shift is positive where the binding energy is higher, and counts from a layer's mean line in the clean stack: P 2p from that of the InP. A mean line is that of the layer's regular inner atoms, with their mean initial state and the mean screening of up to three of them. A shift's initial-state part is that of the core's Kohn–Sham level in the ground state, and its final-state part is the rest, which comes from how the hole is screened. Each binding energy is calculated as a difference from the same line in a gas, and put on an absolute scale by the measured P 2p₃/₂ at 136.87 eV in PH₃ (as given in Perry, J. Am. Chem. Soc., 97, 4899, 1975, on an old scale that is probably about 0.2 eV low). A shift uses no measured value. The valence edge of In₀.₅Ga₀.₅As is its bulk's, at the layer's middle in the clean stack, in each functional's own bands, and a crystal's includes spin–orbit coupling. Its distance from this cell's last filled level is our DFT code's, with r²SCAN's for PBEsol. A measurement from the Fermi level is higher by that level's height over the edge. An IAO charge is an atom's charge in our DFT code's intrinsic atomic orbitals, in HSE06, without the hole. Atoms keep their numbers in the clean stack. A depth counts from the plane that divides two layers, which an interface's own atoms can lie on either side of. Interface 1 is the (001) interface of In₀.₅Ga₀.₅As under InP. Interface 2 is the (001) interface of InP under In₀.₅Ga₀.₅As.", "mean_lines": [{"line": "P 2p", "layer": "InP", "inner_atoms": 24, "of_which_a_hole_counts_in_the_mean": 1, "shift_eV": "the zero", "P 2p₃/₂ binding energy from the valence edge of In₀.₅Ga₀.₅As, eV": {"HSE06": 128.07, "r²SCAN": 128.21, "PBEsol": 128.57}, "standard_deviation_of_their_initial_state_shifts_in_PBEsol_eV": 0.0, "slope_of_the_layer's_initial_state_shifts_along_z_in_PBEsol_eV_per_nm": 0.0, "part of the line that is screening by the other layers, in the continuum model, eV": 0.0}], "atoms_with_a_hole": [{"atom": "P113", "place": "2.3 Å into the InP from interface 1", "bonds_angstrom": {"In105": 2.552, "In121": 2.553, "In109": 2.561, "In125": 2.563}, "iao_charge": -0.32, "P 2p shift, eV": {"HSE06": -0.01, "r²SCAN": -0.01, "PBEsol": -0.01}, "parts_of_PBEsol's_shift_eV": {"initial_state": 0.01, "final_state": -0.02}}, {"atom": "P149", "place": "8.2 Å into the InP from interface 1", "bonds_angstrom": {"In140": 2.554, "In155": 2.556, "In141": 2.556, "In158": 2.557}, "iao_charge": -0.32, "P 2p shift, eV": {"HSE06": 0.0, "r²SCAN": 0.0, "PBEsol": 0.0}, "parts_of_PBEsol's_shift_eV": {"initial_state": 0.0, "final_state": 0.0}}], "agreement_of_the_functionals_on_those_shifts": {"margin": 0.1, "all methods": {"on_each_atom's_sign": {"agree": 0, "disagree": 0, "too_close_to_tell": 2}, "on_each_pair's_order": {"agree": 0, "disagree": 0, "too_close_to_tell": 1}}, "r²SCAN against HSE06": {"on_each_atom's_sign": {"agree": 0, "disagree": 0, "too_close_to_tell": 2}, "on_each_pair's_order": {"agree": 0, "disagree": 0, "too_close_to_tell": 1}, "mean_difference": 0.0, "mean_absolute_difference_as_percent_of_the_mean_size": null, "mean_absolute_difference_in_changes_between_atoms_as_percent_of_their_mean_size": null}, "PBEsol against HSE06": {"on_each_atom's_sign": {"agree": 0, "disagree": 0, "too_close_to_tell": 2}, "on_each_pair's_order": {"agree": 0, "disagree": 0, "too_close_to_tell": 1}, "mean_difference": 0.0, "mean_absolute_difference_as_percent_of_the_mean_size": null, "mean_absolute_difference_in_changes_between_atoms_as_percent_of_their_mean_size": null}}, "PBEsol's initial-state shifts of all the P atoms, with no hole": [{"layer": "InP", "bonded_to": "four In", "atoms": 40, "mean_eV": 0.0, "range_eV": [0.0, 0.01]}], "median minutes for one hole on 32 CPUs, with each functional starting from the last one's orbitals": {"PBEsol": 4.1, "r²SCAN": 6.3, "HSE06": 32.2}, "run_times": ["single points of the ground state in VASP, in PBEsol, then r²SCAN, then HSE06 (192 atoms): 2,916 s on 32 vCPUs (Intel Xeon).", "single points with a core hole in VASP, in PBEsol, then r²SCAN, then HSE06, 2 runs (192 atoms): 2,418 to 2,699 s each on 32 vCPUs (AMD EPYC, Intel Xeon)."]}